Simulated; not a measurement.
{"formula": "NaGdTe4", "space_group": "P4/nbm", "property": "altermagnetism and spin splitting", "method": {"name": "r²SCAN+rVV10", "program": "dft", "known_error": "Its classing of a given order agreed with a second analysis for all 137 antiferromagnets in our tests, so it is as sure as the calculated order and structure."}, "notes": ["In the calculated order, spins are opposed in half of the Gd–Gd pairs at 4.81 Å. The real crystal's pattern can be another.", "The values leave out spin–orbit coupling.", "The remaining notes are on the crystal's structure and ground state.", "r²SCAN+rVV10 can choose the wrong magnetic order, or give one to a crystal that really has none."], "caution": "The crystal's structure or ground state is in some doubt; see the notes after the results.", "structure": {"origin_choice": 2, "cell": {"a": 6.806, "c": 7.957}, "sites": [["Na", "2a", 0.25, 0.25, 0], ["Gd", "2b", 0.25, 0.25, 0.5], ["Te", "8m", 0.1049, 0.8951, 0.2639]], "relaxed_in": "r²SCAN+rVV10", "starting_structure": "a calculated one, made by putting other elements into a structure from the Materials Project or the Crystallography Open Database and relaxing it with the learned potential PET-OMat"}, "values": {"is_altermagnet": false, "largest_spin_moment_within_a_sphere_μB": 7.07}, "ground_state": {"method": "r²SCAN+rVV10", "program": "dft", "energy_above_hull_meV_per_atom": 17, "magnetic_order": "antiferromagnetic"}, "notes_on_the_results": {"notes": ["It isn't an altermagnet, since a translation takes one spin's atoms to the other's, which makes the two spins' bands the same at every k-point. None of the orders that were searched is one.", "The remaining notes are on the crystal's structure and ground state.", "In r²SCAN+rVV10, a gap as narrow as this crystal's is often half the real one, or less."]}}